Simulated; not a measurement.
{"series": "Ions by the loss of NMe2 from Hf(NMe2)2X2, in the gas", "what_changes": "the ligand X", "about": "These values are gathered from the members' own records, and the series may have further members that aren't given here. A pair of members is compared in the methods that have both. The methods disagree on it if two put it in opposite orders, each by more than any stated margin, and it's otherwise too close to tell if one is within that margin. Signs are counted likewise. A percentage is null where the mean size is within the margin. Agreement between methods doesn't show that they're right.", "quantities": [{"quantity": "the threshold at 0 K of dissociative attachment, with the electron on what is lost, in eV", "methods_and_checks": ["A threshold is the least energy that an electron has to bring for the parts at rest, with no barrier or resonance calculated, and a negative one means that the step gives out energy. Single points in PySCF, in a triple-zeta basis with diffuse functions (quadruple zeta for CCSD(T)), on ωB97X-D3(BJ) structures, with a shared spin–orbit shift and, unless the value is vertical, zero-point energy. A member may never have been made. Each ion has the lowest form that any start reached. Other isomers weren't searched for, and may lie lower. Thresholds of attachment aren't checked against measurements."], "members": [{"member": "e⁻ + HfF2(NMe2)2 → HfF2(NMe2) + NMe2⁻ (X = F)", "ωB97M-V": 3.58, "PBE0-D3(BJ)": 3.47, "r²SCAN-D4": 3.38, "B2GP-PLYP-D3(BJ)": 3.64}, {"member": "e⁻ + HfCl2(NMe2)2 → HfCl2(NMe2) + NMe2⁻ (X = Cl)", "ωB97M-V": 3.69, "PBE0-D3(BJ)": 3.61, "r²SCAN-D4": 3.53, "B2GP-PLYP-D3(BJ)": 3.79}, {"member": "e⁻ + Hf(NH2)2(NMe2)2 → Hf(NH2)2(NMe2) + NMe2⁻ (X = NH2, amido)", "ωB97M-V": 3.62, "PBE0-D3(BJ)": 3.48, "r²SCAN-D4": 3.39, "B2GP-PLYP-D3(BJ)": 3.68}, {"member": "e⁻ + Hf(NMe2)2(OH)2 → Hf(NMe2)(OH)2 + NMe2⁻ (X = OH, hydroxo)", "ωB97M-V": 3.52, "PBE0-D3(BJ)": 3.4, "r²SCAN-D4": 3.29, "B2GP-PLYP-D3(BJ)": 3.57}], "agreement": {"margin": 0.05, "all methods": {"on_each_member's_sign": {"agree": 4, "disagree": 0}, "on_each_pair's_order": {"agree": 5, "disagree": 0, "too_close_to_tell": 1}}, "PBE0-D3(BJ) against ωB97M-V": {"on_each_member's_sign": {"agree": 4, "disagree": 0}, "on_each_pair's_order": {"agree": 5, "disagree": 0, "too_close_to_tell": 1}, "mean_difference": -0.113, "mean_absolute_difference_as_percent_of_the_mean_size": 3.1, "mean_absolute_difference_in_changes_between_members_as_percent_of_their_mean_size": 34.5}, "r²SCAN-D4 against ωB97M-V": {"on_each_member's_sign": {"agree": 4, "disagree": 0}, "on_each_pair's_order": {"agree": 5, "disagree": 0, "too_close_to_tell": 1}, "mean_difference": -0.205, "mean_absolute_difference_as_percent_of_the_mean_size": 5.7, "mean_absolute_difference_in_changes_between_members_as_percent_of_their_mean_size": 43.6}, "B2GP-PLYP-D3(BJ) against ωB97M-V": {"on_each_member's_sign": {"agree": 4, "disagree": 0}, "on_each_pair's_order": {"agree": 5, "disagree": 0, "too_close_to_tell": 1}, "mean_difference": 0.0675, "mean_absolute_difference_as_percent_of_the_mean_size": 1.9, "mean_absolute_difference_in_changes_between_members_as_percent_of_their_mean_size": 27.3}}}, {"quantity": "the threshold at 0 K of dissociative ionisation, in eV", "methods_and_checks": ["A threshold is the least energy that an electron has to bring for the parts at rest, with no barrier or resonance calculated, and a negative one means that the step gives out energy. Single points in PySCF, in a triple-zeta basis with diffuse functions (quadruple zeta for CCSD(T)), on ωB97X-D3(BJ) structures, with a shared spin–orbit shift and, unless the value is vertical, zero-point energy. A member may never have been made. Each ion has the lowest form that any start reached. Other isomers weren't searched for, and may lie lower. The check that follows covers only the members that are marked as within it. On 16 measured thresholds of dissociative ionisation (of halomethanes, three hydrides and three carbonyls), ωB97M-V is off by a mean of 0.25 eV (2.1%), which passes the limit of 3% that was set beforehand, as do its trends."], "members": [{"member": "e⁻ + HfF2(NMe2)2 → HfF2(NMe2)⁺ + NMe2 + 2 e⁻ (X = F)", "ωB97M-V": 10.85, "PBE0-D3(BJ)": 10.71, "r²SCAN-D4": 10.64, "B2GP-PLYP-D3(BJ)": 10.91}, {"member": "e⁻ + HfCl2(NMe2)2 → HfCl2(NMe2)⁺ + NMe2 + 2 e⁻ (X = Cl)", "ωB97M-V": 10.96, "PBE0-D3(BJ)": 10.81, "r²SCAN-D4": 10.76, "B2GP-PLYP-D3(BJ)": 11.01}, {"member": "e⁻ + Hf(NH2)2(NMe2)2 → Hf(NH2)2(NMe2)⁺ + NMe2 + 2 e⁻ (X = NH2, amido)", "ωB97M-V": 9.65, "PBE0-D3(BJ)": 9.47, "r²SCAN-D4": 9.42, "B2GP-PLYP-D3(BJ)": 9.7}, {"member": "e⁻ + Hf(NMe2)2(OH)2 → Hf(NMe2)(OH)2⁺ + NMe2 + 2 e⁻ (X = OH, hydroxo)", "ωB97M-V": 9.92, "PBE0-D3(BJ)": 9.77, "r²SCAN-D4": 9.71, "B2GP-PLYP-D3(BJ)": 9.97}], "agreement": {"margin": 0.05, "all methods": {"on_each_member's_sign": {"agree": 4, "disagree": 0}, "on_each_pair's_order": {"agree": 6, "disagree": 0}}, "PBE0-D3(BJ) against ωB97M-V": {"on_each_member's_sign": {"agree": 4, "disagree": 0}, "on_each_pair's_order": {"agree": 6, "disagree": 0}, "mean_difference": -0.155, "mean_absolute_difference_as_percent_of_the_mean_size": 1.5, "mean_absolute_difference_in_changes_between_members_as_percent_of_their_mean_size": 2.5}, "r²SCAN-D4 against ωB97M-V": {"on_each_member's_sign": {"agree": 4, "disagree": 0}, "on_each_pair's_order": {"agree": 6, "disagree": 0}, "mean_difference": -0.212, "mean_absolute_difference_as_percent_of_the_mean_size": 2.1, "mean_absolute_difference_in_changes_between_members_as_percent_of_their_mean_size": 1.9}, "B2GP-PLYP-D3(BJ) against ωB97M-V": {"on_each_member's_sign": {"agree": 4, "disagree": 0}, "on_each_pair's_order": {"agree": 6, "disagree": 0}, "mean_difference": 0.0525, "mean_absolute_difference_as_percent_of_the_mean_size": 0.5, "mean_absolute_difference_in_changes_between_members_as_percent_of_their_mean_size": 0.6}}}, {"quantity": "the threshold at 0 K of dissociative attachment, with the electron on what remains, in eV", "methods_and_checks": ["A threshold is the least energy that an electron has to bring for the parts at rest, with no barrier or resonance calculated, and a negative one means that the step gives out energy. Single points in PySCF, in a triple-zeta basis with diffuse functions (quadruple zeta for CCSD(T)), on ωB97X-D3(BJ) structures, with a shared spin–orbit shift and, unless the value is vertical, zero-point energy. A member may never have been made. Each ion has the lowest form that any start reached. Other isomers weren't searched for, and may lie lower. Thresholds of attachment aren't checked against measurements."], "members": [{"member": "e⁻ + HfF2(NMe2)2 → HfF2(NMe2)⁻ + NMe2 (X = F)", "ωB97M-V": 3.31, "PBE0-D3(BJ)": 3.23, "r²SCAN-D4": 3.22, "B2GP-PLYP-D3(BJ)": 3.36}, {"member": "e⁻ + HfCl2(NMe2)2 → HfCl2(NMe2)⁻ + NMe2 (X = Cl)", "ωB97M-V": 3.3, "PBE0-D3(BJ)": 3.29, "r²SCAN-D4": 3.29, "B2GP-PLYP-D3(BJ)": 3.41}, {"member": "e⁻ + Hf(NH2)2(NMe2)2 → Hf(NH2)2(NMe2)⁻ + NMe2 (X = NH2, amido)", "ωB97M-V": 3.88, "PBE0-D3(BJ)": 3.73, "r²SCAN-D4": 3.69, "B2GP-PLYP-D3(BJ)": 3.84}, {"member": "e⁻ + Hf(NMe2)2(OH)2 → Hf(NMe2)(OH)2⁻ + NMe2 (X = OH, hydroxo)", "ωB97M-V": 3.64, "PBE0-D3(BJ)": 3.48, "r²SCAN-D4": 3.44, "B2GP-PLYP-D3(BJ)": 3.66}], "agreement": {"margin": 0.05, "all methods": {"on_each_member's_sign": {"agree": 4, "disagree": 0}, "on_each_pair's_order": {"agree": 5, "disagree": 0, "too_close_to_tell": 1}}, "PBE0-D3(BJ) against ωB97M-V": {"on_each_member's_sign": {"agree": 4, "disagree": 0}, "on_each_pair's_order": {"agree": 5, "disagree": 0, "too_close_to_tell": 1}, "mean_difference": -0.1, "mean_absolute_difference_as_percent_of_the_mean_size": 2.8, "mean_absolute_difference_in_changes_between_members_as_percent_of_their_mean_size": 25.1}, "r²SCAN-D4 against ωB97M-V": {"on_each_member's_sign": {"agree": 4, "disagree": 0}, "on_each_pair's_order": {"agree": 5, "disagree": 0, "too_close_to_tell": 1}, "mean_difference": -0.122, "mean_absolute_difference_as_percent_of_the_mean_size": 3.5, "mean_absolute_difference_in_changes_between_members_as_percent_of_their_mean_size": 32.4}, "B2GP-PLYP-D3(BJ) against ωB97M-V": {"on_each_member's_sign": {"agree": 4, "disagree": 0}, "on_each_pair's_order": {"agree": 5, "disagree": 0, "too_close_to_tell": 1}, "mean_difference": 0.035, "mean_absolute_difference_as_percent_of_the_mean_size": 1.6, "mean_absolute_difference_in_changes_between_members_as_percent_of_their_mean_size": 23.2}}}]}